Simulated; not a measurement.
{"series": "Ag in elemental metals, between the sites", "what_changes": "the host", "about": "These values are gathered from the members' own records, and the series may have further members that aren't given here. A pair of members is compared in the methods that have both. The methods disagree on it if two put it in opposite orders, each by more than any stated margin, and it's otherwise too close to tell if one is within that margin. Signs are counted likewise. A percentage is null where the mean size is within the margin. Agreement between methods doesn't show that they're right.", "quantities": [{"quantity": "the solution energy from the guest's element, in eV", "methods_and_checks": [{"for": ["Ti", "Zr", "Nb", "Hf", "Ta", "β-Ta", "β-W"], "about": "Calculated in the DFT code at 0 K, at r²SCAN's structures, which began from a learned potential's search. The other methods are single points. These solution energies haven't been checked against measurements."}, {"for": ["V"], "about": "The other methods are single points. These solution energies haven't been checked against measurements."}], "members": [{"member": "Ti", "note": "In its lowest form the guest has taken a host atom's site, and pushed that atom out.", "r²SCAN": 2.77, "PBEsol": 2.49, "RPBE": 2.87, "optB86b-vdW": 2.57}, {"member": "V"}, {"member": "Zr", "r²SCAN": 2.39, "PBEsol": 2.31, "RPBE": 2.47, "optB86b-vdW": 2.39}, {"member": "Nb", "r²SCAN": 4.1, "PBEsol": 4.36, "RPBE": 4.21, "optB86b-vdW": 4.32}, {"member": "Hf", "r²SCAN": 3.56, "PBEsol": 3.42, "RPBE": 3.57, "optB86b-vdW": 3.5}, {"member": "Ta", "r²SCAN": 5.24, "PBEsol": 5.48, "RPBE": 5.22, "optB86b-vdW": 5.43}, {"member": "β-Ta", "r²SCAN": 4.43, "PBEsol": 4.24, "RPBE": 4.29, "optB86b-vdW": 4.21}, {"member": "β-W", "r²SCAN": 9.76, "PBEsol": 9.29, "RPBE": 9.23, "optB86b-vdW": 9.16}]}, {"quantity": "the migration barrier as an interstitial, along the easiest direction, in eV", "methods_and_checks": [{"for": ["Ti", "Zr", "Nb", "Hf", "Ta", "β-Ta", "β-W"], "about": "Calculated in the DFT code at 0 K, at r²SCAN's structures, which began from a learned potential's search. The other methods are single points. Fast diffusers' activation energies in Ti and Zr were on average 24% off the measured ones. That misses our mark for the values."}, {"for": ["V"], "about": "The other methods are single points. Fast diffusers' activation energies in Ti and Zr were on average 24% off the measured ones. That misses our mark for the values."}], "members": [{"member": "Ti", "note": "In its lowest form the guest has taken a host atom's site, and pushed that atom out.", "r²SCAN": 0.63, "PBEsol": 0.72, "RPBE": 0.56, "optB86b-vdW": 0.68}, {"member": "V"}, {"member": "Zr", "r²SCAN": 0.31, "PBEsol": 0.25, "RPBE": 0.21, "optB86b-vdW": 0.22}, {"member": "Nb", "r²SCAN": 0.19, "PBEsol": 0.2, "RPBE": 0.17, "optB86b-vdW": 0.19}, {"member": "Hf", "note": "Its own record lists a doubt.", "r²SCAN": 0.14, "PBEsol": 0.14, "RPBE": 0.02, "optB86b-vdW": 0.1}, {"member": "Ta", "r²SCAN": 0.11, "PBEsol": 0.12, "RPBE": 0.1, "optB86b-vdW": 0.11}, {"member": "β-Ta", "note": "Its own record lists a doubt.", "r²SCAN": 1.1, "PBEsol": 0.94, "RPBE": 1.08, "optB86b-vdW": 0.94}, {"member": "β-W", "r²SCAN": 0.41, "PBEsol": 0.42, "RPBE": 0.44, "optB86b-vdW": 0.43}]}]}